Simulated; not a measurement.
{"formula": "Gd2Mo3O12", "space_group": "Pba2", "property": "Mössbauer parameters", "of": {"nucleus": "155Gd"}, "method": {"name": "r²SCAN", "program": "dft", "known_error": "In our tests its isomer shifts missed 17 measured ones by 0.02 mm/s on average, of a range of 0.7."}, "notes": ["The parameters are for atoms at rest. Velocities are for the γ ray of 86.5 keV. The coupling is eQVzz, for the ground level's tabulated quadrupole moment Q of +1270 mb (Stone, IAEA, INDC(NDS)-0833, 2021). A site's number counts its element's sites in the structure's order.", "The isomer shift is against a source in SmPd₃, from the density at the nucleus by a straight line that is fitted to the measured shifts of 17 sites. Thirteen of those sites are in closely related silicides, and none is in an oxide. In our tests on three metals, Vzz was 0.4 to 1.6 times the measured one.", "Spin–orbit coupling is left out, which can move the gradients at and beside Gd. In our tests it moved some heavy elements' by next to nothing, and Bi's in Bi₂Se₃ by over half.", "The gradients are those of the magnetic state, whose order, uneven filling of the orbitals or slight distortion can give a site a gradient or an asymmetry that the structure's symmetry forbids.", "The remaining notes are on the crystal's structure and ground state.", "A real form can lie above another if it is made at high pressure or temperature. DFT can also misrank two forms, as r²SCAN puts rutile above anatase, and hcp Co above bcc.", "In a wide-gap oxide of Ti, V, Nb, Ta, Mo or W, the gap in r²SCAN is typically 0 to 15% below the measured edge of absorption, by our tests.", "r²SCAN can choose the wrong magnetic order, or give one to a crystal that really has none."], "caution": "The crystal's structure or ground state is in some doubt; see the notes after the results.", "values": {"sites": {"Gd1": {"isomer_shift_mm_per_s": 0.57, "quadrupole_coupling_mm_per_s": -5.41, "Vzz_1e21_V_per_m2": -12.3, "asymmetry": 0.27, "Vzz_axis": "at 49° to its shortest bond (to O)"}, "Gd2": {"isomer_shift_mm_per_s": 0.57, "quadrupole_coupling_mm_per_s": -5.11, "Vzz_1e21_V_per_m2": -11.6, "asymmetry": 0.07, "Vzz_axis": "at 30° to its shortest bond (to O)"}}, "mean_isomer_shift_mm_per_s": 0.57}, "structure": {"cell": {"a": 10.443, "b": 10.404, "c": 10.712}, "sites": [["Gd", "4c", 0.0049, 0.1889, 0], ["Gd", "4c", 0.1886, 0.4924, 0.4744], ["Mo", "4c", 0.0123, 0.2056, 0.3808], ["Mo", "4c", 0.2069, 0.5031, 0.0944], ["Mo", "4c", 0.2426, 0.7419, 0.7376], ["O", "4c", 0.0058, 0.6288, 0.4261], ["O", "4c", 0.0108, 0.1924, 0.2178], ["O", "4c", 0.117, 0.384, 0.0178], ["O", "4c", 0.125, 0.8165, 0.8308], ["O", "4c", 0.1282, 0.9934, 0.0464], ["O", "4c", 0.1121, 0.8859, 0.4461], ["O", "4c", 0.1442, 0.1696, 0.8371], ["O", "4c", 0.1544, 0.6587, 0.057], ["O", "4c", 0.1644, 0.1568, 0.4323], ["O", "4c", 0.1709, 0.623, 0.6439], ["O", "4c", 0.1822, 0.3548, 0.6393], ["O", "4c", 0.1959, 0.4775, 0.2559]], "relaxed_in": "r²SCAN", "starting_structure": "a measured one from the Crystallography Open Database"}, "ground_state": {"method": "r²SCAN", "program": "dft", "energy_above_hull_meV_per_atom": 9, "magnetic_order": "antiferromagnetic", "kind_of_order_is_decided_in_this_method": false}, "notes_on_the_results": {"notes": ["No hyperfine field is given, since in our tests at Eu and Gd its contact part was 3 to 8 times the whole measured field.", "The remaining notes are on the crystal's structure and ground state.", "The crystal lies 9 meV per atom above another structure of this formula, a measured one (COD 4002087) in space group C2/c.", "The magnetic order is undecided, since the lowest states are too close to rank with confidence."]}, "run_times": {"this_property": ["r²SCAN single point with electric field gradients (68 atoms, 36 k-points, spin-polarised): 12 min on 16 vCPUs (AMD EPYC)."]}}